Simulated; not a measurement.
{"material": "amorphous SiO₂/largely crystalline HfO₂ with an oxide layer of Bi", "family": "dipole layers between amorphous silica and largely crystalline hafnia", "design": {"dopant": "Bi", "codopant": null, "share": 50}, "added_cations_1e14_per_cm2": {"Bi": 7.26}, "method": "Learned potentials made this structure. NEP89 quenched the two films, and PET-MAD relaxed them, and then, with every mass set to 25 u, melted the middle of the stack at 5000 K, held it at 3200 K for 4.5 ps, cooled it to 1400 K in 9 ps and then to 100 K, and relaxed it. r²SCAN at 500 eV (PAW, Γ point, dipole correction) then relaxed it for up to 12 steps, towards 0.12 eV/Å. Atoms tagged 0 stayed where the potentials put them, and those tagged 2 moved as one body. The undoped stacks' and crystalline oxides' values were calculated beforehand in the DFT code, with the same PAW files. A threshold shift is the vacuum step of a blank, which is the same stack with a layer of HfO₂, less this stack's.", "check_against_measurements": "This method missed its check: for six elements, differences between mean shifts were 0.32 V off, where 0.25 was allowed and predicting no change gives 0.44. That supports a large change's direction, and not its size. The other quantities are unchecked. No measured shift was compared for Bi.", "limits": "There is no silicon channel, gate metal or fixed charge, and the layer was put at the interface by hand. The potentials have no explicit long-range electrostatics. PET-MAD's energies favour large dipoles more than r²SCAN's do, so it probably exaggerates differences between layers. The slab's free faces can set its gap. The melt's height is fixed by an assumed volume for each oxide, which the added thickness mostly repeats.", "note": "This is one small glass. Its step scatters from glass to glass by 0.6 to 1.2 V, depending on the layer, so only the mean of many is a prediction. A state's shares are as the DFT code divides it among the atoms, and another division would give other shares.", "zero_of_the_shifts": "The blank only adds HfO₂ to HfO₂, which should shift nothing, yet its vacuum step lies 0.26 ± 0.05 V from that of the stack with no layer, for an unknown cause. So the zero of these shifts is unsure by about that much, and those from the blank were mostly more negative than the measured ones.", "threshold_shift_of_all_cells_V": {"mean": -0.673, "standard_error": 0.064, "cells": 128, "mean_from_the_stack_with_no_layer": -0.408}, "r2SCAN": {"vacuum_step_hafnia_less_silica_eV": -0.359, "slab_gap_eV": 2.925, "highest_filled_state_shares": {"O": 0.96, "Si": 0.0, "Hf": 0.04, "Bi": 0.0}, "lowest_empty_state_shares": {"O": 0.42, "Si": 0.02, "Hf": 0.02, "Bi": 0.53}, "threshold_shift_V": -0.438, "largest_force_left_eV_per_angstrom": 0.102, "dopants": {"Bi": {"effective_coordination_number": 3.39, "oxygen_bond_angstrom": 2.17, "share_of_its_oxygens_on_Si": 0.42, "share_of_its_oxygens_on_Hf": 0.54}}, "Si_O_Si_bridges": 42, "oxygens_on_one_Si": 12, "O_O_bonds": 0}, "structure_from_the_learned_potentials": {"cell_angstrom": [10.5, 10.5, 30.0], "elements": "O Si O O Si O O O Si O O O Si Si O O Si O O Si Si Si O O O O O O O Si Si O O Si O Si Si O Si O O O O O O O Si O O Si O Si O Si O Si O O O Si O O O Si O O Si Si O O O O O O Hf O O Hf O Hf O Hf O O Hf O O O O O O Hf O O Hf Hf O O Hf O Hf O O O O O O Hf Hf Hf O Hf O Hf Hf O Hf O O O O Hf O O O Hf Hf O O Hf O O O Hf O O Hf O O O Hf O O O O Bi Bi O O O Bi Bi O O O O O O Bi Bi O O Bi Bi", "tags": "11101001111001111000000001101101110011010000100011111010011010010000101122212222121121212211212111112211211111222112112211221221122212111222122111111111111111111111", "positions_angstrom": [[0.094, 8.32, 12.478], [9.392, 9.488, 12.266], [5.96, 6.144, 9.306], [5.727, 4.44, 7.509], [4.378, 8.37, 11.887], [9.86, 3.636, 6.109], [4.069, 10.345, 7.848], [8.049, 9.01, 13.117], [1.659, 9.883, 17.948], [6.807, 3.747, 9.768], [2.894, 7.894, 12.475], [3.89, 1.062, 5.505], [5.192, 7.603, 6.293], [8.127, 3.239, 12.329], [0.978, 4.678, 10.149], [3.214, 5.777, 9.326], [1.612, 6.0, 9.451], [2.062, 2.992, 5.858], [9.553, 6.292, 6.267], [6.739, 4.906, 8.666], [4.602, 10.347, 6.302], [10.162, 10.208, 6.735], [0.714, 2.523, 8.045], [4.682, 3.587, 5.421], [3.867, 2.398, 7.764], [9.961, 0.331, 12.861], [3.266, 1.207, 10.086], [0.279, 1.008, 5.938], [8.667, 1.95, 9.189], [8.392, 8.566, 9.612], [3.622, 2.554, 6.144], [1.317, 7.27, 10.433], [2.926, 1.186, 12.833], [6.584, 8.992, 13.897], [6.201, 0.14, 6.47], [4.479, 6.776, 9.137], [1.512, 8.302, 11.654], [0.478, 2.009, 10.488], [4.22, 1.172, 8.79], [5.819, 1.377, 9.326], [7.399, 4.626, 5.533], [4.439, 8.884, 5.595], [8.222, 4.952, 7.98], [5.248, 6.187, 5.498], [4.396, 9.977, 11.686], [1.017, 6.368, 7.974], [5.783, 4.693, 5.916], [9.318, 7.638, 8.603], [7.617, 7.612, 10.631], [0.414, 3.524, 11.152], [1.801, 9.83, 11.165], [3.033, 0.352, 11.446], [8.877, 2.805, 13.684], [8.778, 4.847, 6.433], [6.725, 8.378, 15.392], [7.301, 9.563, 6.973], [8.658, 9.953, 6.194], [1.053, 3.458, 12.608], [8.944, 6.433, 14.22], [10.303, 7.266, 7.358], [7.374, 2.017, 11.509], [10.142, 0.188, 8.289], [4.367, 7.405, 7.664], [7.179, 2.168, 9.859], [7.586, 9.566, 8.575], [0.325, 8.695, 6.705], [10.347, 1.604, 9.056], [0.586, 2.57, 6.43], [9.305, 3.883, 11.315], [6.732, 8.081, 6.57], [9.19, 9.587, 10.655], [4.449, 7.801, 10.389], [8.776, 9.429, 22.565], [5.277, 6.706, 22.764], [1.778, 8.18, 24.15], [5.574, 9.25, 18.173], [3.519, 1.784, 24.573], [0.024, 0.344, 23.043], [5.27, 4.177, 22.567], [0.024, 5.593, 23.05], [2.474, 0.784, 18.321], [5.279, 8.18, 24.154], [3.528, 5.462, 20.932], [3.561, 0.302, 20.93], [7.025, 0.342, 23.051], [7.167, 10.257, 20.686], [7.023, 1.782, 24.579], [5.307, 1.292, 19.071], [0.027, 9.475, 24.517], [1.775, 6.706, 22.762], [5.968, 10.479, 14.076], [8.74, 6.172, 20.177], [1.773, 1.456, 22.758], [8.932, 4.4, 16.657], [8.771, 2.929, 24.154], [5.265, 9.85, 20.197], [7.191, 6.546, 18.444], [7.169, 4.528, 12.595], [9.003, 2.652, 20.642], [8.601, 4.255, 19.313], [1.771, 2.928, 24.151], [7.03, 9.476, 24.527], [9.163, 0.992, 15.762], [2.483, 8.504, 17.969], [3.526, 7.036, 24.573], [9.014, 1.541, 18.953], [5.62, 4.192, 19.156], [5.16, 6.193, 20.07], [1.747, 1.112, 20.256], [2.582, 6.66, 17.223], [0.023, 1.781, 24.575], [3.525, 5.593, 23.048], [8.776, 6.706, 22.763], [5.216, 2.765, 20.442], [1.788, 4.489, 20.376], [8.774, 1.459, 22.761], [5.867, 7.57, 17.132], [2.049, 5.064, 18.462], [3.529, 9.478, 24.525], [0.028, 7.034, 24.578], [7.085, 2.506, 20.994], [9.289, 2.373, 17.159], [5.282, 9.427, 22.568], [5.275, 1.455, 22.765], [6.972, 5.872, 21.0], [8.778, 8.18, 24.151], [7.024, 5.591, 23.052], [0.039, 5.503, 20.904], [4.786, 8.019, 20.406], [3.524, 0.342, 23.048], [7.014, 4.224, 24.528], [1.781, 9.427, 22.564], [6.116, 5.488, 16.215], [5.271, 2.93, 24.153], [4.124, 7.347, 15.842], [10.265, 0.747, 21.027], [9.048, 9.913, 19.792], [8.765, 4.179, 22.57], [7.028, 7.032, 24.579], [1.771, 4.177, 22.568], [7.147, 4.571, 17.71], [0.016, 4.224, 24.524], [3.52, 4.227, 24.525], [0.612, 2.878, 20.092], [5.556, 8.029, 12.972], [0.26, 1.854, 14.007], [4.843, 1.7, 13.739], [3.106, 2.83, 20.286], [0.88, 10.062, 16.55], [4.316, 1.804, 15.763], [2.712, 3.103, 17.267], [5.968, 0.79, 17.092], [8.503, 9.663, 17.858], [0.72, 2.84, 16.676], [0.742, 6.763, 16.374], [7.17, 2.616, 17.18], [3.052, 4.881, 15.918], [9.257, 7.986, 19.932], [4.627, 5.648, 14.75], [10.336, 5.263, 15.228], [4.472, 6.514, 18.206], [0.68, 9.969, 19.252], [8.527, 6.181, 12.134], [9.468, 9.358, 16.064]]}, "structure_after_r2SCAN": {"cell_angstrom": [10.5, 10.5, 30.0], "elements": "O Si O O Si O O O Si O O O Si Si O O Si O O Si Si Si O O O O O O O Si Si O O Si O Si Si O Si O O O O O O O Si O O Si O Si O Si O Si O O O Si O O O Si O O Si Si O O O O O O Hf O O Hf O Hf O Hf O O Hf O O O O O O Hf O O Hf Hf O O Hf O Hf O O O O O O Hf Hf Hf O Hf O Hf Hf O Hf O O O O Hf O O O Hf Hf O O Hf O O O Hf O O Hf O O O Hf O O O O Bi Bi O O O Bi Bi O O O O O O Bi Bi O O Bi Bi", "tags": "11101001111001111000000001101101110011010000100011111010011010010000101122212222121121212211212111112211211111222112112211221221122212111222122111111111111111111111", "positions_angstrom": [[0.106, 8.36, 12.432], [9.441, 9.558, 12.192], [5.962, 6.144, 9.312], [5.727, 4.44, 7.509], [4.359, 8.441, 11.811], [9.86, 3.636, 6.109], [4.069, 10.345, 7.848], [8.052, 9.166, 12.969], [1.681, 10.018, 17.515], [6.796, 3.735, 9.746], [2.898, 7.941, 12.426], [3.89, 1.062, 5.505], [5.192, 7.603, 6.293], [8.202, 3.28, 12.271], [1.02, 4.612, 10.053], [3.231, 5.764, 9.321], [1.626, 5.966, 9.432], [2.062, 2.992, 5.858], [9.553, 6.292, 6.267], [6.739, 4.906, 8.666], [4.602, 10.347, 6.302], [10.162, 10.208, 6.735], [0.714, 2.523, 8.045], [4.682, 3.587, 5.421], [3.867, 2.398, 7.764], [10.036, 0.389, 12.768], [3.212, 1.249, 10.03], [0.279, 1.008, 5.938], [8.666, 1.942, 9.182], [8.409, 8.586, 9.598], [3.622, 2.554, 6.144], [1.295, 7.191, 10.453], [2.821, 1.183, 12.743], [6.594, 9.109, 13.714], [6.201, 0.14, 6.47], [4.479, 6.776, 9.137], [1.508, 8.3, 11.599], [0.522, 1.962, 10.474], [4.22, 1.172, 8.79], [5.809, 1.371, 9.346], [7.399, 4.626, 5.533], [4.439, 8.884, 5.595], [8.222, 4.952, 7.98], [5.248, 6.187, 5.498], [4.343, 10.039, 11.589], [1.017, 6.368, 7.974], [5.783, 4.693, 5.916], [9.318, 7.638, 8.603], [7.606, 7.66, 10.629], [0.474, 3.495, 11.103], [1.782, 9.792, 11.008], [2.945, 0.366, 11.358], [8.969, 2.899, 13.625], [8.778, 4.847, 6.433], [6.772, 8.513, 15.198], [7.301, 9.563, 6.973], [8.658, 9.953, 6.194], [1.122, 3.516, 12.545], [8.895, 6.584, 13.973], [10.303, 7.266, 7.358], [7.391, 2.045, 11.511], [10.142, 0.188, 8.289], [4.367, 7.405, 7.664], [7.183, 2.164, 9.864], [7.586, 9.566, 8.575], [0.325, 8.695, 6.705], [10.347, 1.604, 9.056], [0.586, 2.57, 6.43], [9.364, 3.824, 11.203], [6.732, 8.081, 6.57], [9.25, 9.603, 10.581], [4.428, 7.848, 10.328], [8.779, 9.474, 22.175], [5.28, 6.751, 22.374], [1.78, 8.225, 23.76], [5.547, 9.38, 17.834], [3.521, 1.829, 24.184], [0.026, 0.389, 22.654], [5.273, 4.222, 22.178], [0.026, 5.638, 22.661], [2.488, 0.91, 17.913], [5.282, 8.224, 23.765], [3.532, 5.504, 20.544], [3.541, 0.372, 20.539], [7.027, 0.387, 22.661], [7.169, 10.32, 20.334], [7.025, 1.827, 24.189], [5.325, 1.398, 18.728], [0.03, 9.52, 24.127], [1.777, 6.75, 22.372], [5.934, 10.575, 13.888], [8.747, 6.236, 19.825], [1.776, 1.501, 22.368], [8.95, 4.601, 16.363], [8.774, 2.974, 23.765], [5.254, 9.941, 19.847], [7.139, 6.653, 18.131], [7.28, 4.611, 12.456], [8.984, 2.715, 20.298], [8.601, 4.312, 18.94], [1.774, 2.973, 23.761], [7.033, 9.52, 24.137], [9.22, 1.117, 15.626], [2.515, 8.647, 17.607], [3.529, 7.081, 24.184], [8.93, 1.583, 18.631], [5.604, 4.294, 18.773], [5.158, 6.283, 19.723], [1.744, 1.194, 19.848], [2.568, 6.804, 16.876], [0.026, 1.826, 24.185], [3.527, 5.638, 22.659], [8.778, 6.751, 22.373], [5.21, 2.886, 20.078], [1.771, 4.551, 19.999], [8.776, 1.504, 22.372], [5.835, 7.686, 16.841], [2.016, 5.195, 18.108], [3.532, 9.523, 24.136], [0.031, 7.078, 24.188], [7.071, 2.59, 20.636], [9.3, 2.569, 16.943], [5.285, 9.472, 22.179], [5.277, 1.5, 22.375], [6.975, 5.924, 20.627], [8.78, 8.224, 23.762], [7.026, 5.636, 22.662], [0.034, 5.54, 20.53], [4.769, 8.108, 20.017], [3.526, 0.387, 22.658], [7.017, 4.269, 24.139], [1.783, 9.472, 22.174], [6.1, 5.61, 15.856], [5.274, 2.975, 23.764], [4.114, 7.473, 15.495], [10.285, 0.812, 20.645], [9.05, 9.966, 19.452], [8.768, 4.224, 22.181], [7.031, 7.077, 24.19], [1.774, 4.222, 22.178], [7.123, 4.711, 17.347], [0.019, 4.269, 24.135], [3.522, 4.272, 24.136], [0.594, 2.945, 19.598], [5.573, 8.112, 12.838], [0.356, 1.876, 13.984], [4.809, 1.777, 13.467], [3.09, 2.9, 19.895], [0.954, 10.145, 16.084], [4.39, 1.975, 15.484], [2.74, 3.266, 16.949], [6.05, 0.901, 16.782], [8.464, 9.667, 17.552], [0.738, 3.005, 16.337], [0.702, 6.956, 16.073], [7.193, 2.767, 16.838], [3.01, 5.02, 15.574], [9.303, 8.034, 19.567], [4.608, 5.764, 14.408], [10.339, 5.416, 14.954], [4.426, 6.608, 17.867], [0.646, 10.105, 18.779], [8.673, 6.199, 11.924], [9.472, 9.444, 15.77]]}, "run_times": ["melt and quench of 2 cells with the learned potential PET-MAD, 64 runs (164 atoms): 2,056 to 6,137 s each on 4 vCPUs (AMD EPYC, Intel Xeon).", "r²SCAN relaxation, 128 runs (164 atoms): 102 to 1,683 s each on 16 vCPUs (AMD EPYC, Intel Xeon).", "HSE06 single point, 4 runs (164 atoms): 392 to 1,036 s each on 16 vCPUs (AMD EPYC, Intel Xeon)."]}